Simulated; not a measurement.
{"formula": "Y6AgIn", "space_group": "I4/mmm", "property": "electric field gradients and quadrupole couplings", "method": {"name": "r²SCAN", "program": "dft", "known_error": "In our tests on 74 crystals, none a known magnet or with a U, 83 quadrupole couplings lay typically 10% from the measured ones, but small ones can be far off, and in four salts with nearly degenerate d orbitals Fe's Mössbauer splittings were mostly 1.6 to 3 times too large."}, "notes": ["The gradients are for atoms at rest. Vzz is the tensor's principal value of largest size. A coupling is the size of eQVzz/h, for the isotope's tabulated quadrupole moment Q (Stone, IAEA, INDC(NDS)-0833, 2021). A site's number counts its element's sites in the structure's order.", "Spin–orbit coupling is left out, which can move the gradients at and beside In. In our tests it moved some heavy elements' by next to nothing, and Bi's in Bi₂Se₃ by over half.", "The gradients are those of the magnetic state, whose order, uneven filling of the orbitals or slight distortion can give a site a gradient or an asymmetry that the structure's symmetry forbids. Where it makes a site's atoms differ, the largest is given. An NQR line leaves out the hyperfine field of that order, which would split it."], "caution": "Some of these results are doubtful; see the notes after them.", "values": {"sites": {"Y1": {"Vzz_1e21_V_per_m2": 5.21, "asymmetry": 0.0}, "Y2": {"Vzz_1e21_V_per_m2": -1.41, "asymmetry": 0.81}, "Ag": {"Vzz_1e21_V_per_m2": -5.32, "asymmetry": 0.0}, "In": {"Vzz_1e21_V_per_m2": -0.45, "asymmetry": 0.0, "Vzz_axis": "along c", "isotope": "115In", "quadrupole_coupling_size_MHz": 8.38, "highest_NQR_line_MHz": 1.4}}}, "structure": {"cell": {"a": 5.324, "c": 16.573}, "sites": [["Y", "4e", 0, 0, 0.2518], ["Y", "8g", 0, 0.5, 0.109], ["Ag", "2a", 0, 0, 0], ["In", "2b", 0, 0, 0.5]], "relaxed_in": "r²SCAN", "starting_structure": "a calculated one from the Alexandria database"}, "ground_state": {"method": "r²SCAN", "program": "dft", "energy_above_hull_meV_per_atom": 41, "magnetic_order": "antiferromagnetic"}, "notes_on_the_results": {"notes": ["By Löwdin's projections, In's p orbital along the axis of Vzz holds 0.94 electrons, and the two across it 0.96 each on average. These counts move charge from anions to cations, so they compare only between sites with like neighbours, and to about 0.03 electron. In our tests an imbalance of under 0.2 electron followed the gradient poorly.", "At Y1, Y2 and Ag, a coarser mesh of k-points may change the gradient by up to a quarter, or by 0.04 × 10²¹ V/m² where it is small.", "Where the asymmetry is near 1, Vzz's sign and axis say little.", "The remaining notes are on the crystal's structure and ground state.", "DFT often gives a metal weak moments that the real one lacks, so this one's may not be real."]}, "run_times": {"this_property": ["r²SCAN single point with electric field gradients, 2 runs (16 atoms, spin-polarised): 48 s (196 k-points) and 1.9 min (392 k-points) on 16 vCPUs (AMD EPYC).", "r²SCAN single point (16 atoms, 196 k-points, spin-polarised): 51 s on 16 vCPUs (AMD EPYC).", "Together these used 57 vCPU-minutes."]}}